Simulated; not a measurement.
{"formula": "Ni14IrGa", "space_group": "Amm2", "property": "relaxed structure and formation energy", "method": {"name": "r²SCAN", "program": "dft", "known_error": "On magnetic metals in our tests, it missed measured formation enthalpies by 0.08 eV per atom and volumes by 2% on average. Its competing phases and elements may have used any of our builds. Put on one zero, their energies agreed within 0.13 meV per atom in nine of ten, but about one magnetic run in fifty ended in another state."}, "notes": ["A learned potential took the relaxation's first steps, and DFT finished it. No distortion of lower symmetry was looked for, except any that an order of spins or orbitals brings, so the crystal may be unstable against one.", "The values with spin–orbit coupling rest on a further run, with no atom moved and the spins started along c. All the others leave it out.", "The hull is built from a list of measured and predicted phases of these elements, in the same method. Most of those were relaxed by a learned potential and then loosely by DFT, which in a few left the potential's cell as it was.", "In our tests the cohesive energies of 22 transition metals missed by 0.4 eV per atom on average, and a compound carries its elements' errors in proportion.", "The states at the Fermi level are averaged over about 0.1 eV.", "A label such as Ni1 counts that element's sites, in the structure's order.", "The formation energy is relative to ferromagnetic fcc Ni, fcc Ir and α-Ga.", "Our list of phases has no other structure of this formula, so none was compared.", "r²SCAN can give a metal moments that are too large, or that the real one lacks, and can choose the wrong order."], "values": {"formation_energy_eV_per_atom": -0.034, "energy_above_hull_meV_per_atom": 38, "cohesive_energy_eV_per_atom": 4.73, "band_gap_eV": 0.0, "states_at_fermi_level_per_eV_per_atom": 1.14, "unenhanced_sommerfeld_coefficient_mJ_per_K2_per_mol_of_atoms": 2.69, "density_g_per_cm3": 10.22, "volume_Å3_per_atom": 11.01, "magnetic_order": "ferromagnetic", "kind_of_order_is_decided_in_this_method": true, "net_moment_μB_per_formula_unit": 9.98, "formation_energy_with_spin_orbit_eV_per_atom": -0.034, "band_gap_with_spin_orbit_eV": 0.0, "states_at_fermi_level_with_spin_orbit_per_eV_per_atom": 1.13, "dimensions_of_bonding": 3, "is_polar": true, "nearest_neighbours_Å": {"Ni–Ni": 2.45, "Ir–Ga": 2.49}, "neighbours": {"Ni1, Ni2 and Ni5": "12 Ni at 2.45 to 2.51 Å [anticuboctahedron]", "Ni3": "11 Ni at 2.46 to 2.52 Å and 1 Ir at 2.52 Å [cuboctahedron]", "Ni4": "11 Ni at 2.47 to 2.53 Å and 1 Ga at 2.51 Å [cuboctahedron]", "Ni6": "8 Ni at 2.48 to 2.53 Å, 2 Ir at 2.49 and 2.51 Å and 2 Ga at 2.50 Å [anticuboctahedron]", "Ni7": "10 Ni at 2.45 to 2.52 Å, 1 Ga at 2.54 Å and 1 Ir at 2.54 Å [cuboctahedron]", "Ir": "2 Ga at 2.49 Å and 10 Ni at 2.49 to 2.54 Å [anticuboctahedron]", "Ga": "2 Ir at 2.49 Å and 10 Ni (4 at 2.50, 2 at 2.51 and 4 at 2.54 Å) [anticuboctahedron]"}, "lowest_mixture_of_other_formulas": [{"formula": "Ni", "share_of_atoms": 0.625}, {"formula": "Ni3Ga", "space_group": "Pm-3m", "share_of_atoms": 0.25, "formation_energy_eV_per_atom": -0.278, "structure_is_from": "the Materials Project"}, {"formula": "NiIr", "space_group": "I4_1/amd", "share_of_atoms": 0.125, "formation_energy_eV_per_atom": -0.021, "structure_is_from": "Alexandria"}], "energy_above_that_mixture_meV_per_atom": 38}, "structure": {"cell": {"a": 8.147, "b": 4.98, "c": 8.681}, "sites": [["Ni", "2a", 0, 0, 0.0005], ["Ni", "2a", 0, 0, 0.5], ["Ni", "4c", 0.2454, 0, 0.1653], ["Ni", "4c", 0.2464, 0, 0.6662], ["Ni", "4d", 0, 0.2505, 0.7493], ["Ni", "4e", 0.5, 0.2487, 0.0815], ["Ni", "8f", 0.2444, 0.2489, 0.9174], ["Ir", "2b", 0.5, 0, 0.3307], ["Ga", "2b", 0.5, 0, 0.8311]], "relaxed_in": "r²SCAN", "before_relaxation": {"source": "a calculated one from the Alexandria database", "space_group": "Amm2", "cell": {"a": 8.234, "b": 5.035, "c": 8.769}, "sites": [["Ni", "2a", 0, 0, 0], ["Ni", "2a", 0, 0, 0.4997], ["Ni", "4c", 0.2458, 0, 0.1655], ["Ni", "4c", 0.2462, 0, 0.6653], ["Ni", "4d", 0, 0.2495, 0.7497], ["Ni", "4e", 0.5, 0.2484, 0.0821], ["Ni", "8f", 0.2445, 0.2498, 0.9172], ["Ir", "2b", 0.5, 0, 0.3316], ["Ga", "2b", 0.5, 0, 0.8312]]}}, "run_times": {"relaxation_and_ground_state": ["The learned potential PET-OMat, first guess at the structure, which DFT may not use (16 atoms): 8 s on 4 vCPUs (AMD EPYC).", "r²SCAN single point, 2 runs (16 atoms): 25 s (180 k-points, light settings) and 77 s (48 k-points, spin-polarised) on 4 vCPUs.", "r²SCAN single point, 54 runs (spin-polarised): from 29 s (16 atoms, 180 k-points, light settings) to 6.0 min (32 atoms, 450 k-points) on 16 vCPUs (Intel Xeon), summing to 56 min.", "r²SCAN relaxation, 3 runs (spin-polarised, 5 steps): from 65 s (16 atoms, 240 k-points) to 2.9 min (32 atoms, 120 k-points) on 16 vCPUs (Intel Xeon), summing to 6.2 min.", "r²SCAN single point with band energies (16 atoms, 1,296 k-points, bands at 223 k-points, spin-polarised): 4.0 min on 16 vCPUs (Intel Xeon).", "r²SCAN single point with density of states (16 atoms, 108 k-points, 864-point k-mesh for the density of states, spin-polarised): 92 s on 16 vCPUs (Intel Xeon).", "r²SCAN+SOC single point with density of states (16 atoms, 108 k-points, 864-point k-mesh for the density of states): 6.3 min on 16 vCPUs (Intel Xeon).", "Together these used 20 vCPU-hours."]}}